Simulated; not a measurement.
{"formula": "SrZrF6", "space_group": "Cmme", "property": "dielectric response", "method": {"name": "r²SCAN perturbation theory, at 0 K", "program": "dft", "known_error": "In our tests against measurements, in r²SCAN, electronic permittivities under 5, in transition metals' compounds, were typically 10% off (4 crystals), and static ones under 20 were 4% off (85, mostly measured at room temperature)."}, "notes": ["The indices and the reflectance, at normal incidence, hold well below the gap and above the vibrations, and the polarisability is by Clausius and Mossotti's relation. A single permittivity is a mean over directions, and the single index and the reflectance follow from the mean electronic permittivity. The principal indices are listed lowest first, and the birefringence is their spread.", "Tensors have x along a and y in the plane of a and b, and a Born tensor is that of the atom at its site's listed position, with a row for each direction of the field. An element's sites are numbered in the structure's order.", "The listed frequencies are harmonic, at Γ and transverse, with each degenerate set given once, and a negative one is imaginary. Stability away from Γ wasn't calculated.", "The remaining notes are on the crystal's structure and ground state.", "The gap of a halide in r²SCAN is typically 25 to 35% too narrow, by our tests."], "caution": "Some of these results are doubtful; see the notes after them.", "structure": {"cell": {"a": 7.55, "b": 10.946, "c": 5.332}, "sites": [["Sr", "4g", 0, 0.25, 0.4531], ["Zr", "4a", 0.25, 0, 0], ["F", "8m", 0, 0.0764, 0.1543], ["F", "16o", 0.1888, 0.1281, 0.7385]], "relaxed_in": "r²SCAN", "starting_structure": "a calculated one from the Materials Project"}, "values": {"static_permittivity": 10.6, "electronic_permittivity": 2.39, "ionic_permittivity": 8.21, "refractive_index": 1.55, "principal_refractive_indices": [1.541, 1.547, 1.553], "birefringence": 0.012, "reflectance_below_the_gap": 0.046, "electronic_polarisability_Å3_per_formula_unit": 8.34, "static_permittivity_tensor": [[14.4, 0, 0], [0, 9.02, 0], [0, 0, 8.41]], "electronic_permittivity_tensor": [[2.41, 0, 0], [0, 2.39, 0], [0, 0, 2.38]], "born_charges_e": [{"site": "Sr", "mean": 2.67, "tensor": [[2.4, 0, 0], [0, 2.84, 0], [0, 0, 2.76]]}, {"site": "Zr", "mean": 4.61, "tensor": [[4.89, 0, 0], [0, 4.47, 0], [0, 0, 4.47]]}, {"site": "F1", "mean": -1.2, "tensor": [[-1.76, 0, 0], [0, -0.95, -0.32], [0, -0.35, -0.9]]}, {"site": "F2", "mean": -1.22, "tensor": [[-0.95, 0.19, -0.23], [0.23, -1.35, 0.69], [-0.23, 0.67, -1.36]]}], "infrared_active_frequencies_cm-1": [97, 115, 119, 141, 161, 176, 189, 231, 231, 298, 302, 341, 364, 392, 471, 476, 494], "permittivity_that_each_adds": [1.83, 0.9, 1.22, 0.09, 0.39, 0.58, 1.8, 0.08, 0.03, 0.04, 0.05, 0.07, 0.14, 0.23, 0.04, 0.41, 0.33], "other_optical_frequencies_cm-1": [-20, 76, 108, 117, 128, 142, 151, 162, 168, 189, 204, 204, 217, 232, 233, 249, 296, 309, 355, 375, 394, 434, 441, 474, 479, 506, 565, 572], "highest_polar_longitudinal_frequency_cm-1": 612}, "ground_state": {"method": "r²SCAN", "program": "dft", "energy_above_hull_meV_per_atom": 0, "magnetic_order": "none"}, "notes_on_the_results": {"notes": ["Of the 8.21 that the ions add to the mean permittivity, 1.83 comes from the vibration at 97 cm⁻¹ (kinetic energy 63% Sr and 29% F), 1.80 from that at 189 cm⁻¹ (57% F and 43% Zr) and 1.22 from that at 119 cm⁻¹ (65% F and 34% Sr).", "The lowest optical vibration's kinetic energy is 100% F, and the highest one's 100% F.", "The lowest frequency is too near zero to tell whether the crystal would distort, since for such a vibration a real one under 29 cm⁻¹ can't be told from an imaginary one.", "By site, the lowest vibration's kinetic energy is 85% F2 and 14% F1.", "The structure's symmetry forbids piezoelectricity."]}, "run_times": {"this_property": ["r²SCAN DFPT Γ-point phonons, permittivity and Born charges with their ground state (16 atoms, 54 k-points, further k-points of its own for the field's response): 24 s on 16 vCPUs (AMD EPYC)."]}}